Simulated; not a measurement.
{"formula": "Cs2Li2CeSe4", "space_group": "C2/m", "property": "spin–orbit splittings at the band edges", "method": {"name": "r²SCAN with spin–orbit coupling", "program": "dft", "known_error": "In our tests on 11 semiconductors with no atom heavier than tellurium, r²SCAN's split-off energies were typically 5% under the measured ones (in Carrier and Wei, arXiv:cond-mat/0403409), while its gaps are usually too narrow, and its spin splittings have had only one test against measurement (Sakano et al., arXiv:1205.3005)."}, "notes": ["The bands, and so the gap, were made self-consistent with spin–orbit coupling, with no atom moved.", "The crystal has an inversion, which with time reversal keeps every level twofold, so no band's spins are split.", "Coordinates of k are in the reciprocal axes of the conventional cell.", "The remaining notes are on the crystal's structure and ground state.", "r²SCAN leaves the 4f electron of trivalent Ce at the Fermi level, which can make an insulator a metal. A partly filled 4f shell has several states in r²SCAN, and a calculation can end in one that is up to 0.1 eV per atom above the lowest."], "caution": "The crystal's structure or ground state is in some doubt; see the notes after the results.", "structure": {"cell": {"a": 15.66, "b": 4.34, "c": 8.169, "beta": 108.72}, "sites": [["Cs", "4i", 0.1392, 0, 0.5629], ["Li", "4i", 0.3196, 0, 0.0138], ["Ce", "2a", 0, 0, 0], ["Se", "4i", 0.1908, 0, 0.1524], ["Se", "4i", 0.4829, 0, 0.2217]], "relaxed_in": "r²SCAN+rVV10", "starting_structure": "a calculated one from the Alexandria database"}, "values": {"r²SCAN_gap_without_the_coupling_eV": 0.93, "r²SCAN_gap_with_the_coupling_eV": 0.82, "valence_top_at": "zone-boundary point k = (1, 0, −0.5)", "conduction_bottom_at": "zone-boundary point k = (0.5, 0.5, 0)", "valence_spin_splitting_meV": 0, "valence_spin_splitting_coefficient_α_eV_Å": 0, "conduction_spin_splitting_meV": 0, "conduction_spin_splitting_coefficient_α_eV_Å": 0}, "ground_state": {"method": "r²SCAN+rVV10", "program": "dft", "energy_above_hull_meV_per_atom": 0, "magnetic_order": "none"}, "notes_on_the_results": {"notes": ["Without the coupling, neither edge is a threefold level that lies clear of the other bands, so no split-off energy is given.", "The remaining notes are on the crystal's structure and ground state.", "At its size, the gap in r²SCAN+rVV10 is typically 20 to 40% too narrow, by our tests, and can be under half the real one.", "Its Ce comes out tetravalent, with no moment, which is doubtful in a compound without N, O, F or Cl: in our tests Ce was trivalent in all 30 such compounds that had a gap and a measured structure, though most of their formulas ask for that. So the real crystal, if it exists, may have moments on Ce, and then a narrower gap or none, whatever the method's usual error."]}, "run_times": {"this_property": ["r²SCAN single point, 2 runs (9 atoms): 6 s (36 k-points) and 11 s (160 k-points) on 4 vCPUs (AMD EPYC).", "r²SCAN single point with band energies (9 atoms, 96 k-points, bands at 141 k-points): 11 s on 16 vCPUs (AMD EPYC).", "r²SCAN single point with band energies, 2 runs (9 atoms, 96 k-points, bands at 22 k-points): 11 to 20 s each on 4 vCPUs.", "r²SCAN+SOC single point with band energies (9 atoms, 60 k-points, with a search for the band edges over many further k-points): 17 s on 16 vCPUs (Intel Xeon).", "Together these used 11 vCPU-minutes."]}}